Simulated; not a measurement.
{"formula": "CaFeF5", "space_group": "C2/c", "property": "altermagnetism and spin splitting", "method": {"name": "r²SCAN+U (U = 2.5 eV on Fe)", "program": "dft", "known_error": "Its classing of a given order agreed with a second analysis for all 137 antiferromagnets in our tests, so it is as sure as the calculated order and structure."}, "notes": ["The remaining notes are on the crystal's structure and ground state.", "In our tests on five chlorides and bromides, the gap in r²SCAN with a U was up to 1.5 eV too narrow. We have tested no fluoride, whose gap may be several eV too narrow.", "r²SCAN+U can choose the wrong magnetic order, or give one to a crystal that really has none."], "caution": "Some of these results are doubtful; see the notes after them.", "values": {"is_altermagnet": false, "largest_spin_moment_within_a_sphere_μB": 4.05, "best_other_order_less_best_altermagnet_meV_per_magnetic_atom": -0.3}, "structure": {"cell": {"a": 9.029, "b": 6.488, "c": 7.648, "beta": 115.16}, "sites": [["Ca", "4e", 0, 0.4553, 0.25], ["Fe", "4a", 0, 0, 0], ["F", "4e", 0, 0.0782, 0.25], ["F", "8f", 0.0126, 0.2965, 0.9706], ["F", "8f", 0.2303, 0.022, 0.6191]], "relaxed_in": "r²SCAN+U (U = 2.5 eV on Fe)", "starting_structure": "a calculated one from the Materials Project"}, "ground_state": {"method": "r²SCAN+U", "program": "dft", "energy_above_hull_meV_per_atom": 17, "magnetic_order": "antiferromagnetic"}, "notes_on_the_results": {"notes": ["In the calculated order, spins are opposed in all of the Fe–Fe pairs at 3.82 Å. The real crystal's pattern can be another.", "It isn't an altermagnet, since a translation takes one spin's atoms to the other's, which makes the two spins' bands the same at every k-point. Of the orders that were searched, the best altermagnet lies within 0.5 meV per Fe of it, which is too close to rank. That compares the best order of each sort on the structure and k-points of the search's rougher runs, and so leaves out what each gains by relaxing."]}}